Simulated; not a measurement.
{"what": "Modifying a surface, as before an etch: added Br, on bare Rh(111)", "coverage": "6 Br atoms in the cell, which is 8.0 per nm², or 1/2 for each (1×1) cell of the unreconstructed face", "series": "The coverage changes, through 1, 3, 4, 6, 9 and 12 in the cell.", "method": "Plane-wave PAW DFT in our DFT code, with a smooth cutoff centred on 570 eV, a shifted 4×4 mesh, a dipole correction, and Gaussian smearing of 0.2 eV, extrapolated to zero. Slabs and gases were relaxed in r²SCAN+rVV10. RPBE and rev-vdW-DF2 are single points on the r²SCAN+rVV10 structures and lattice, and of those only rev-vdW-DF2 has dispersion. The cell keeps the untreated lattice, so a modified layer can be strained. Energies have no zero-point, thermal or spin–orbit terms, and none is a barrier. Each slab's energy had a search for lower electronic states, spin-polarised ones included. Each gas is the lowest of a few shapes, in each functional's own lowest spin, which needn't be the measured ground state.", "starting_surface": "Rh₆₀, over 74.6 Å². The slab was cut from the bulk crystal, with 5 atomic layers. The lowest 2 are held at the bulk's places.", "search": "Basin hopping with short anneals, on the learned potentials PET-MAD-XS and PET-MAD-S (1.6), which have no spin, tried 11,722 structures, with the added atoms on the surface, in its bonds and beneath it. The lowest structures at a lower coverage (repeated at other sites) and with other added elements were also tried here, first on a learned potential. The surface's own atoms could move, but none was added or lost. A structure didn't count if a molecule had come off, if two like added atoms had bonded, if one lay among the held atoms, or if it stood over 6 Å above the starting top. DFT calculated 16 of them and relaxed 10, with PET-MAD-S choosing the optimiser's steps. The lowest in this cell needn't be the real surface's form, nor one that it can reach.", "known_errors": "This kind's check against measurements passed for structures, and missed for energies and levels. In r²SCAN+rVV10, 25 bond lengths of adatoms on metals, Si and Ge were off by a mean 1.3% (0.03 Å), and the commonest site was right in all 30 layers, though for I on Ni(100) the lowest structure was a rebuilt one, and not the measured overlayer. It overbound H, O, Cl and I on metals by a mean 12% of the bond to the free atom (0.41 eV in 14 cases, against a mark of 8%), and by 28% in the four with a halogen. On those 14, rev-vdW-DF2 erred by 12% and RPBE by 5%. They take the lowest calculated coverage, which can be below the measured one. In r²SCAN+rVV10, eight changes of a work function, ionisation energy or electron affinity were off by a mean 38% (0.51 eV, against a mark of 25%), and 11 of 12 measured signs were right. The largest error was 87% (2.6 eV), for O on diamond, where the search found a rebuilt layer that the real surface needn't have. Against nine measured enthalpies of reactions among main-group gases, the bare electronic energies were off by a mean 2% (0.16 eV) in r²SCAN+rVV10, 8% in RPBE, 5% in rev-vdW-DF2 and 2% in HSE06. Against four of tungsten's fluorides, which also lack spin–orbit coupling, r²SCAN+rVV10 overbound by a mean 7% (0.9 eV). Removal energies haven't been checked against measurements, and aren't etch rates. They can jump by several eV between coverages, with how well the hole heals. Of about 1,600 whose remaining atoms another calculation also reached, a fifth were over 10% lower with the rest in its lowest known form. RPBE's removal energies can be far below the others'. In one test each on Si, TiN and HfO₂, relaxing the slabs in RPBE at its own volume raised them by 1, 5 and 19% (up to 0.65 eV), which closed under a fifth of that difference. A second search, twice as hard and from another seed, ended over 0.05 eV a cell above or below the first in 3 of 78 plain overlayers, and in 33 of 76 rebuilt layers. Those 33 differed by a median 3% of the mean reaction energy (0.04 eV), and four by over 10%. On the same structures and one k-point, VASP differed from our DFT code by a mean 0.7% in both 173 reaction energies (0.01 eV) and 100 removal energies (0.03 eV).", "doubts": ["Some of these results are doubtful; see the notes after them."], "lowest_structure_in_r²SCAN+rVV10": "The added atoms lie on the surface, and break none of its back bonds.", "reaction_energies_eV (negative is downhill)": [{"reaction": "1/2 Br₂(g) → Br(surface)", "mean_from_the_starting_surface": {"r²SCAN+rVV10": -1.85, "RPBE": -0.98, "rev-vdW-DF2": -1.62}, "methods_on_its_sign": "they agree", "mean_from_4_to_6_in_the_cell": {"r²SCAN+rVV10": -0.81, "RPBE": 0.04, "rev-vdW-DF2": -0.68}}, {"reaction": "Br(g) → Br(surface)", "mean_from_the_starting_surface": {"r²SCAN+rVV10": -3.02, "RPBE": -2.1, "rev-vdW-DF2": -2.86}, "methods_on_its_sign": "they agree"}, {"reaction": "HBr(g) → Br(surface) + 1/2 H₂(g)", "mean_from_the_starting_surface": {"r²SCAN+rVV10": -1.33, "RPBE": -0.5, "rev-vdW-DF2": -1.17}, "methods_on_its_sign": "they agree"}], "taking_off_an_atom": {"about": "The energy to take one atom of the surface into the gas, alone or with ligands from within 5 Å. PET-MAD-S ranked up to 12 unlike atoms that have enough within that reach, mostly with only their own and the nearest others, and DFT relaxed what the easiest of those left behind. That had no further search, so each value is an upper bound on its reaction's energy in this cell. A lone atom was taken from a modified site. Bonds and moves are net changes, since a like atom can drop into the hole. Only these products were tried.", "from_this_surface": [{"leaves_as": "RhBr(g)", "its_unpaired_electrons_in_r²SCAN+rVV10": 2, "energy_eV": {"r²SCAN+rVV10": 5.03, "RPBE": 3.08, "rev-vdW-DF2": 5.14}, "methods_on_the_sign": "they agree", "bonds_cut": {"Rh–Rh": 9, "Rh–Br": 1}, "its_ligands": "It had 1 of its 1 ligand already.", "atoms_tried": 12, "largest_move_of_the_rest_Å": 2.64, "doubts": ["Some of these results are doubtful; see the notes after them."], "notes_on_the_results": {"doubts": ["It's magnetic in r²SCAN+rVV10 (4.8 μB over all atoms) but hardly or not at all in RPBE, so that may be r²SCAN's known excess of magnetism."]}}, {"leaves_as": "RhBr₃(g)", "its_unpaired_electrons_in_r²SCAN+rVV10": 2, "energy_eV": {"r²SCAN+rVV10": 5.4, "RPBE": 2.2, "rev-vdW-DF2": 5.04}, "methods_on_the_sign": "they agree", "bonds_cut": {"Rh–Rh": 9, "Rh–Br": 5}, "net_bonds_gained_by_the_rest": {"Rh–Br": 2}, "its_ligands": "It had 1 of its 3 ligands, and took 2 from other atoms.", "atoms_tried": 12, "largest_move_of_the_rest_Å": 1.34, "doubts": ["Some of these results are doubtful; see the notes after them."], "notes_on_the_results": {"doubts": ["It's magnetic in r²SCAN+rVV10 (6.0 μB over all atoms) but hardly or not at all in RPBE, so that may be r²SCAN's known excess of magnetism."]}}], "from_the_starting_surface": [{"leaves_as": "Rh(g)", "its_unpaired_electrons_in_r²SCAN+rVV10": 3, "energy_eV": {"r²SCAN+rVV10": 7.18, "RPBE": 6.11, "rev-vdW-DF2": 7.41}, "methods_on_the_sign": "they agree", "bonds_cut": {"Rh–Rh": 9}, "atoms_tried": 1, "largest_move_of_the_rest_Å": 0.04, "doubts": ["Some of these results are doubtful; see the notes after them."], "notes_on_the_results": {"doubts": ["It's magnetic in r²SCAN+rVV10 (10.7 μB over all atoms) but hardly or not at all in RPBE, so that may be r²SCAN's known excess of magnetism.", "In r²SCAN+rVV10 the program warned of: unconfirmed state.", "In RPBE the program warned of: unconfirmed state.", "In rev-vdW-DF2 the program warned of: unconfirmed state."]}}]}, "the_modified_layer": {"about": "All in r²SCAN+rVV10, as means over each group. For the surface's own atoms, two numbers are the values before and after the modification. Bonds are judged by distance. A back bond joins two of the starting surface's atoms, other than H and terminal groups, and counts as broken once it's 25% longer or another atom has gone into it. ICOHP (more negative for a stronger covalent bond, and not a bond energy) and the bond order ICOBI come from our DFT code's own, still provisional projection, and compare only between bonds of the same elements. Bader's charges are left out where their basins are in doubt. Löwdin's depend on the projection, and show only trends.", "added_atoms": [{"atoms": "3 Br, bonded to 2 Rh", "height_over_those_Å": 2.13, "Bader_charge_e": -0.28, "Löwdin_charge_e": -0.17, "Br–Rh": {"length_Å": 2.518, "range_Å": [2.47, 2.56], "ICOHP_eV": -1.97, "ICOBI": 0.33}}, {"atoms": "1 Br, bonded to 1 Rh", "height_over_those_Å": 2.43, "Bader_charge_e": -0.33, "Löwdin_charge_e": -0.28, "Br–Rh": {"length_Å": 2.44, "ICOHP_eV": -2.67, "ICOBI": 0.46}}, {"atoms": "1 Br, bonded to 3 Rh, in an hcp hollow", "height_over_those_Å": 1.99, "Bader_charge_e": -0.19, "Löwdin_charge_e": -0.04, "Br–Rh": {"length_Å": 2.537, "range_Å": [2.47, 2.59], "ICOHP_eV": -1.76, "ICOBI": 0.28}}, {"atoms": "1 Br, bonded to 3 Rh, in an fcc hollow", "height_over_those_Å": 2.0, "Bader_charge_e": -0.24, "Löwdin_charge_e": -0.1, "Br–Rh": {"length_Å": 2.541, "ICOHP_eV": -1.76, "ICOBI": 0.28}}], "lowest_and_highest_added_atom_over_the_starting_top_Å": [1.97, 2.51], "mean_distance_to_the_nearest_like_added_atom_Å": {"Br": 3.24}, "the_surface's_atoms": [{"atoms": "11 Rh, bonded to 1 Br of the added atoms", "rise_Å": 0.0, "Bader_charge_e": [-0.05, 0.11], "change_of_Löwdin_charge_e": 0.11, "size_of_the_Hirshfeld_moment_μB": [0.26, 0.01], "back_bonds_an_atom": {"before": 9.0, "kept": 9.0}, "kept_back_bonds": {"to": "Rh", "length_Å": [2.668, 2.668], "ICOHP_eV": [-1.27, -1.2], "ICOBI": [0.255, 0.229]}}, {"atoms": "1 Rh, bonded to 2 Br of the added atoms", "rise_Å": 0.16, "Bader_charge_e": [-0.05, 0.14], "change_of_Löwdin_charge_e": 0.13, "size_of_the_Hirshfeld_moment_μB": [0.26, 0.01], "back_bonds_an_atom": {"before": 9.0, "kept": 9.0}, "kept_back_bonds": {"to": "Rh", "length_Å": [2.668, 2.722], "ICOHP_eV": [-1.27, -1.07], "ICOBI": [0.255, 0.203]}}], "broken_back_bonds_in_the_cell": 0, "the_cell's_net_and_summed_absolute_moments_μB": {"before": [8.81, 10.3], "after": [3.11, 4.8], "note": "4.0 of that last sum lies on the held atoms at the slab's back, and not in the modified layer."}}, "levels_eV": {"work_function_before_and_after": {"r²SCAN+rVV10": [5.24, 5.33], "RPBE": [4.99, 4.99], "rev-vdW-DF2": [5.44, 5.29]}, "its_change": {"r²SCAN+rVV10": 0.09, "RPBE": 0.0, "rev-vdW-DF2": -0.16}}, "other_structures": {"others_that_r²SCAN+rVV10_relaxed_to_within_0.01_to_0.2_eV_a_cell": 5, "some_with_other_sites_or_bonds (which needn't be the next lowest)": [{"r²SCAN+rVV10_energy_above_this_one_eV_a_cell": 0.14, "added_atoms": "4 Br bonded to 3 Rh, in an fcc hollow; 2 Br bonded to 1 Rh. Broken bonds of the surface's own: 0."}, {"r²SCAN+rVV10_energy_above_this_one_eV_a_cell": 0.99, "added_atoms": "3 Br bonded to 2 Rh; 2 Br bonded to 3 Rh; 1 Br bonded to 1 Rh. Broken bonds of the surface's own: 20. New ones: 20."}]}, "structure": {"about": "Relaxed in r²SCAN+rVV10, in Cartesian Å, and without its 36 deepest atoms.", "cell": [[9.279, 0.0, 0.0], [-4.639, 8.036, 0.0], [0.0, 0.0, 28.0]], "added": ["Br 3.63 1.37 13.21", "Br 2.92 4.55 12.87", "Br -4.22 7.37 12.85", "Br 6.32 4.02 12.85", "Br 0.55 6.78 12.73", "Br 0.05 2.67 12.67"], "others": ["Rh 1.58 5.39 10.85", "Rh 3.85 1.35 10.78", "Rh 6.15 2.68 10.73", "Rh 6.19 0.03 10.72", "Rh -3.07 8.01 10.71", "Rh 3.89 6.71 10.71", "Rh 6.18 5.34 10.70", "Rh 8.47 1.34 10.68", "Rh -0.80 6.70 10.67", "Rh -0.76 4.04 10.67", "Rh 3.87 4.01 10.67", "Rh 1.57 2.65 10.66", "Rh 5.40 1.34 8.59", "Rh 7.73 0.01 8.58", "Rh 3.08 5.37 8.56", "Rh -1.55 8.03 8.56", "Rh -1.54 5.35 8.56", "Rh 3.08 2.67 8.55", "Rh 0.79 6.69 8.55", "Rh -3.86 6.68 8.55", "Rh 0.78 4.03 8.54", "Rh 5.40 4.01 8.54", "Rh 7.73 2.67 8.53", "Rh 0.78 1.34 8.53"]}, "notes_on_the_results": {"doubts": ["It's magnetic in r²SCAN+rVV10 (4.8 μB over all atoms) but hardly or not at all in RPBE, so that may be r²SCAN's known excess of magnetism.", "Of the starting surface: It's magnetic in r²SCAN+rVV10 (10.3 μB over all atoms) but hardly or not at all in RPBE, so that may be r²SCAN's known excess of magnetism."]}, "run_times": ["r²SCAN+rVV10 relaxation of the starting surface in our DFT code, with other functionals' single points (60 atoms): 2,460 s on 16 vCPUs (AMD EPYC).", "r²SCAN+rVV10 relaxations of a gas in our DFT code, with other functionals' single points, 7 runs (1 to 4 atoms): 29 to 2,621 s each on 8 vCPUs (AMD EPYC).", "relaxations with the treatment undone, on the learned potential PET-MAD-S (1.6): 20 s on 32 vCPUs (AMD EPYC).", "r²SCAN+rVV10 relaxations of the surfaces that products leave behind, in our DFT code, with other functionals' single points, 3 runs (59 to 64 atoms): 1,596 to 4,290 s each on 32 vCPUs (AMD EPYC, AMD EPYC 9755, Intel Xeon).", "basin hopping on the learned potentials PET-MAD-XS and PET-MAD-S (1.6), 2 runs (66 atoms): 737 to 895 s each on 16 vCPUs (AMD EPYC, Intel Xeon).", "r²SCAN+rVV10 relaxations of a coverage's candidates in our DFT code, with other functionals' single points (66 atoms): 16,142 s on 32 vCPUs (Intel Xeon).", "relaxations with a learned potential, and not DFT, 3 runs (66 atoms): 1 to 2 s each on one shared H100."]}